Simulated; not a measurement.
{"material": "amorphous SiO₂/largely crystalline HfO₂ with an oxide layer of 75% Ti and 25% Hg", "family": "dipole layers between amorphous silica and largely crystalline hafnia", "design": {"dopant": "Ti", "codopant": "Hg", "share": 25}, "added_cations_1e14_per_cm2": {"Hg": 1.81, "Ti": 5.44}, "method": "Learned potentials made this structure. NEP89 quenched the two films, and PET-MAD relaxed them, and then, with every mass set to 25 u, melted the middle of the stack at 5000 K, held it at 3200 K for 4.5 ps, cooled it to 1400 K in 9 ps and then to 100 K, and relaxed it. r²SCAN at 500 eV (PAW, Γ point, dipole correction) then relaxed it for up to 12 steps, towards 0.12 eV/Å. Atoms tagged 0 stayed where the potentials put them, and those tagged 2 moved as one body. The undoped stacks' and crystalline oxides' values were calculated beforehand in the DFT code, with the same PAW files. A threshold shift is the vacuum step of a blank, which is the same stack with a layer of HfO₂, less this stack's.", "check_against_measurements": "This method missed its check: for six elements, differences between mean shifts were 0.32 V off, where 0.25 was allowed and predicting no change gives 0.44. That supports a large change's direction, and not its size. The other quantities are unchecked. No measured shift was compared for Hg. Measured with Ti alone, in other stacks: about +0.25 V for 1 nm of its oxide (Maeng et al., Applied Physics Letters 96, 082905, 2010).", "limits": "There is no silicon channel, gate metal or fixed charge, and the layer was put at the interface by hand. The potentials have no explicit long-range electrostatics. PET-MAD's energies favour large dipoles more than r²SCAN's do, so it probably exaggerates differences between layers. The slab's free faces can set its gap. The melt's height is fixed by an assumed volume for each oxide, which the added thickness mostly repeats.", "note": "This is one small glass. Its step scatters from glass to glass by 0.6 to 1.2 V, depending on the layer, so only the mean of many is a prediction. A state's shares are as the DFT code divides it among the atoms, and another division would give other shares.", "zero_of_the_shifts": "The blank only adds HfO₂ to HfO₂, which should shift nothing, yet its vacuum step lies 0.26 ± 0.05 V from that of the stack with no layer, for an unknown cause. So the zero of these shifts is unsure by about that much, and those from the blank were mostly more negative than the measured ones.", "threshold_shift_of_all_cells_V": {"mean": -0.39, "standard_error": 0.068, "cells": 112, "mean_from_the_stack_with_no_layer": -0.12}, "r2SCAN": {"vacuum_step_hafnia_less_silica_eV": -1.665, "slab_gap_eV": 1.793, "highest_filled_state_shares": {"O": 0.95, "Si": 0.0, "Hf": 0.03, "Ti": 0.01, "Hg": 0.0}, "lowest_empty_state_shares": {"O": 0.45, "Si": 0.01, "Hf": 0.04, "Ti": 0.02, "Hg": 0.5}, "threshold_shift_V": 0.667, "largest_force_left_eV_per_angstrom": 0.22, "dopants": {"Hg": {"effective_coordination_number": 2.36, "oxygen_bond_angstrom": 2.11, "share_of_its_oxygens_on_Si": 0.25, "share_of_its_oxygens_on_Hf": 0.75}, "Ti": {"effective_coordination_number": 4.25, "oxygen_bond_angstrom": 1.869, "share_of_its_oxygens_on_Si": 0.39, "share_of_its_oxygens_on_Hf": 0.52}}, "Si_O_Si_bridges": 43, "oxygens_on_one_Si": 10, "O_O_bonds": 0}, "structure_from_the_learned_potentials": {"cell_angstrom": [10.5, 10.5, 29.0], "elements": "O O Si Si Si Si O Si O O O Si O O O O O O O O Si Si Si Si O O O O O O O Si O O O O O O Si O Si O O O Si Si Si Si O O Si Si Si O O O Si O O O O O O Si Si Si O O O O O O Hf O O O Hf O Hf O O Hf Hf O Hf O O O O Hf O Hf Hf O O O O O O O O O O O O O O O O Hf O O Hf Hf O Hf O O O O Hf Hf Hf O Hf Hf Hf Hf O O O O O O Hf O O O O Hf Hf O O Hf O Ti O Ti O Ti Hg O Ti O O Ti O O O Hg O O O O Ti O", "tags": "0100001111100111010100100100001000100110110110111110111110110001001100001121112222212221222111221122212121111112122221121212122112112221121121211111111111111111111111", "positions_angstrom": [[1.488, 1.186, 6.997], [3.451, 1.48, 9.798], [5.208, 3.607, 6.341], [2.001, 6.512, 8.562], [0.108, 1.765, 7.692], [2.524, 10.424, 6.771], [0.56, 4.46, 13.575], [8.345, 1.297, 13.24], [2.944, 3.312, 11.552], [3.431, 0.702, 12.27], [6.834, 1.957, 13.2], [10.142, 4.735, 7.992], [2.964, 9.984, 8.29], [9.88, 10.203, 10.116], [4.552, 9.706, 10.445], [8.232, 10.233, 13.7], [0.076, 7.246, 5.198], [8.358, 7.539, 12.977], [6.92, 10.474, 6.21], [4.958, 9.41, 13.216], [5.449, 0.636, 6.544], [6.545, 5.991, 6.483], [3.992, 4.562, 11.589], [3.738, 6.014, 6.206], [5.057, 3.62, 7.958], [6.817, 3.98, 9.948], [7.717, 6.801, 5.727], [5.443, 2.107, 5.864], [2.614, 6.814, 5.374], [1.752, 9.341, 5.84], [2.213, 7.077, 10.033], [5.653, 4.68, 9.021], [9.348, 0.839, 7.182], [1.266, 7.563, 7.566], [9.258, 7.733, 10.269], [9.539, 5.99, 7.171], [3.376, 6.123, 7.791], [2.797, 8.534, 12.071], [8.072, 4.9, 10.46], [9.103, 8.836, 6.313], [3.949, 9.682, 11.986], [10.497, 1.966, 9.291], [10.342, 3.314, 7.211], [9.035, 1.512, 11.732], [5.914, 3.213, 13.722], [9.23, 7.217, 6.127], [2.729, 1.747, 11.244], [4.764, 9.426, 14.852], [5.229, 4.078, 12.506], [9.132, 4.654, 9.252], [10.232, 1.17, 10.697], [4.172, 0.146, 9.169], [2.195, 7.071, 11.664], [8.917, 4.728, 11.836], [7.257, 6.307, 10.795], [5.606, 2.971, 19.59], [8.013, 7.608, 11.416], [7.96, 9.428, 8.407], [1.17, 1.336, 11.397], [7.43, 9.094, 10.955], [6.523, 4.466, 5.915], [3.907, 4.44, 5.778], [3.986, 0.092, 6.024], [8.656, 9.201, 9.853], [1.427, 7.761, 5.949], [8.323, 10.082, 6.98], [3.202, 5.865, 12.176], [4.479, 5.015, 10.093], [5.176, 6.732, 6.016], [1.083, 5.178, 8.602], [6.45, 5.825, 8.134], [5.37, 0.556, 8.163], [7.681, 1.565, 19.627], [7.618, 3.083, 18.291], [7.61, 4.261, 21.98], [9.166, 8.182, 19.308], [5.777, 9.474, 18.54], [9.371, 5.706, 20.15], [7.611, 8.042, 23.359], [0.615, 6.795, 21.777], [4.11, 4.266, 21.989], [5.861, 5.377, 22.263], [4.109, 8.044, 23.365], [6.271, 9.521, 15.485], [5.861, 0.133, 22.272], [0.611, 4.266, 21.989], [9.36, 1.496, 23.752], [9.253, 3.952, 16.396], [2.36, 1.5, 23.759], [4.11, 2.796, 23.383], [5.861, 1.498, 23.749], [0.506, 7.052, 19.567], [7.552, 6.998, 19.594], [2.381, 0.368, 20.182], [2.361, 9.193, 23.796], [2.36, 3.945, 23.802], [3.972, 8.118, 18.04], [9.429, 0.39, 20.003], [9.357, 3.941, 23.801], [0.613, 9.52, 21.979], [4.103, 1.547, 21.796], [5.794, 8.248, 20.14], [2.359, 6.75, 23.742], [0.689, 3.108, 18.014], [7.609, 1.543, 21.794], [0.615, 5.6, 18.196], [9.203, 5.967, 14.771], [6.027, 5.602, 20.127], [7.838, 5.56, 18.153], [5.012, 6.674, 16.597], [6.43, 7.631, 17.861], [4.098, 6.796, 21.779], [9.572, 9.795, 17.872], [0.612, 8.043, 23.364], [5.863, 9.189, 23.791], [2.361, 0.139, 22.277], [7.611, 9.516, 21.973], [2.376, 5.626, 20.064], [6.786, 6.875, 15.382], [4.109, 9.52, 21.979], [2.389, 9.5, 18.596], [0.61, 2.796, 23.384], [4.056, 1.749, 19.572], [9.362, 6.746, 23.731], [0.674, 1.763, 19.628], [9.36, 5.376, 22.263], [2.36, 5.383, 22.268], [4.104, 6.922, 19.742], [5.866, 0.451, 20.144], [5.864, 3.942, 23.802], [5.96, 4.791, 16.694], [0.759, 8.398, 17.98], [5.859, 6.749, 23.73], [0.612, 1.548, 21.796], [7.61, 2.794, 23.38], [2.426, 2.943, 19.856], [9.452, 2.873, 19.944], [9.359, 9.186, 23.789], [7.014, 4.2, 14.391], [9.453, 4.261, 18.458], [9.362, 0.133, 22.272], [4.344, 5.417, 18.424], [7.609, 6.789, 21.775], [2.386, 4.413, 18.292], [4.679, 2.775, 14.712], [10.183, 2.399, 15.845], [4.166, 7.978, 15.299], [7.745, 5.272, 15.616], [2.322, 8.128, 20.032], [6.217, 4.397, 18.479], [1.814, 5.114, 14.968], [0.895, 0.34, 18.18], [9.902, 5.709, 13.071], [3.828, 0.156, 15.415], [3.572, 2.678, 17.551], [3.423, 1.948, 15.806], [9.505, 1.098, 16.804], [9.346, 2.067, 14.266], [3.032, 5.482, 16.498], [1.294, 8.105, 15.176], [1.674, 2.282, 15.508], [4.126, 0.157, 18.252], [0.743, 6.863, 12.33], [7.544, 10.443, 18.285], [7.826, 8.726, 14.745], [8.95, 8.89, 16.108]]}, "structure_after_r2SCAN": {"cell_angstrom": [10.5, 10.5, 29.0], "elements": "O O Si Si Si Si O Si O O O Si O O O O O O O O Si Si Si Si O O O O O O O Si O O O O O O Si O Si O O O Si Si Si Si O O Si Si Si O O O Si O O O O O O Si Si Si O O O O O O Hf O O O Hf O Hf O O Hf Hf O Hf O O O O Hf O Hf Hf O O O O O O O O O O O O O O O O Hf O O Hf Hf O Hf O O O O Hf Hf Hf O Hf Hf Hf Hf O O O O O O Hf O O O O Hf Hf O O Hf O Ti O Ti O Ti Hg O Ti O O Ti O O O Hg O O O O Ti O", "tags": "0100001111100111010100100100001000100110110110111110111110110001001100001121112222212221222111221122212121111112122221121212122112112221121121211111111111111111111111", "positions_angstrom": [[1.488, 1.186, 6.997], [3.498, 1.467, 9.845], [5.208, 3.607, 6.341], [2.001, 6.512, 8.562], [0.108, 1.765, 7.692], [2.524, 10.424, 6.771], [0.727, 4.075, 13.252], [8.421, 1.036, 12.974], [3.079, 3.236, 11.67], [3.544, 0.622, 12.306], [6.97, 1.773, 12.87], [10.142, 4.735, 7.992], [2.964, 9.984, 8.29], [10.143, 10.04, 9.914], [4.626, 9.671, 10.392], [8.212, 10.027, 13.548], [0.076, 7.246, 5.198], [8.69, 7.432, 12.812], [6.92, 10.474, 6.21], [5.249, 9.372, 13.065], [5.449, 0.636, 6.544], [6.545, 5.991, 6.483], [4.129, 4.49, 11.595], [3.738, 6.014, 6.206], [5.057, 3.62, 7.958], [6.802, 3.946, 9.949], [7.717, 6.801, 5.727], [5.443, 2.107, 5.864], [2.614, 6.814, 5.374], [1.752, 9.341, 5.84], [2.29, 7.04, 10.046], [5.653, 4.68, 9.021], [9.348, 0.839, 7.182], [1.266, 7.563, 7.566], [9.372, 7.615, 10.078], [9.539, 5.99, 7.171], [3.376, 6.123, 7.791], [2.991, 8.465, 12.109], [8.086, 4.825, 10.428], [9.103, 8.836, 6.313], [4.11, 9.636, 11.937], [10.592, 1.944, 9.29], [10.342, 3.314, 7.211], [9.088, 1.202, 11.492], [6.201, 3.051, 13.503], [9.23, 7.217, 6.127], [2.814, 1.683, 11.301], [4.967, 9.152, 14.651], [5.416, 4.038, 12.466], [9.111, 4.597, 9.213], [10.394, 1.0, 10.58], [4.172, 0.146, 9.169], [2.394, 7.017, 11.659], [8.99, 4.615, 11.762], [7.333, 6.26, 10.791], [5.835, 3.011, 19.047], [8.207, 7.527, 11.281], [7.96, 9.428, 8.407], [1.262, 1.226, 11.403], [7.677, 9.046, 10.934], [6.523, 4.466, 5.915], [3.907, 4.44, 5.778], [3.986, 0.092, 6.024], [8.819, 9.132, 9.74], [1.427, 7.761, 5.949], [8.323, 10.082, 6.98], [3.386, 5.811, 12.206], [4.486, 4.983, 10.096], [5.176, 6.732, 6.016], [1.083, 5.178, 8.602], [6.45, 5.825, 8.134], [5.37, 0.556, 8.163], [8.372, 1.271, 19.146], [8.106, 2.915, 18.006], [8.234, 4.058, 21.456], [9.865, 7.954, 18.767], [6.383, 9.284, 17.892], [9.971, 5.488, 19.611], [8.234, 7.839, 22.835], [1.239, 6.592, 21.254], [4.734, 4.064, 21.466], [6.485, 5.174, 21.739], [4.732, 7.842, 22.841], [6.379, 9.122, 15.484], [6.484, -0.07, 21.748], [1.234, 4.063, 21.465], [9.984, 1.293, 23.228], [9.69, 3.678, 15.961], [2.983, 1.298, 23.235], [4.734, 2.594, 22.859], [6.484, 1.295, 23.225], [1.12, 6.805, 19.087], [8.164, 6.818, 19.049], [2.972, 0.16, 19.641], [2.984, 8.99, 23.272], [2.984, 3.742, 23.278], [4.534, 7.945, 17.455], [10.076, 0.132, 19.486], [9.98, 3.738, 23.277], [1.237, 9.317, 21.455], [4.726, 1.345, 21.272], [6.381, 8.119, 19.569], [2.983, 6.548, 23.219], [1.24, 2.935, 17.557], [8.233, 1.34, 21.27], [1.212, 5.415, 17.665], [9.644, 5.832, 14.587], [6.657, 5.451, 19.593], [8.473, 5.389, 17.532], [5.54, 6.481, 16.14], [6.984, 7.342, 17.396], [4.722, 6.593, 21.255], [10.146, 9.576, 17.347], [1.236, 7.84, 22.84], [6.486, 8.986, 23.267], [2.984, -0.064, 21.753], [8.234, 9.313, 21.449], [2.936, 5.452, 19.576], [7.183, 6.64, 14.92], [4.732, 9.317, 21.455], [3.012, 9.381, 18.012], [1.234, 2.593, 22.86], [4.614, 1.516, 19.131], [9.985, 6.543, 23.207], [1.272, 1.555, 19.124], [9.984, 5.174, 21.739], [2.984, 5.18, 21.744], [4.683, 6.823, 19.24], [6.493, 0.373, 19.572], [6.487, 3.74, 23.278], [6.424, 4.604, 16.288], [1.398, 8.152, 17.231], [6.482, 6.546, 23.206], [1.236, 1.345, 21.273], [8.234, 2.591, 22.856], [2.972, 2.749, 19.415], [10.056, 2.629, 19.464], [9.983, 8.983, 23.265], [7.419, 3.92, 14.132], [10.009, 4.035, 18.004], [9.986, -0.07, 21.748], [4.828, 5.34, 17.905], [8.232, 6.586, 21.251], [2.934, 4.186, 17.878], [5.017, 2.461, 14.474], [10.539, 2.156, 15.339], [4.358, 7.614, 14.784], [8.193, 5.001, 15.362], [2.882, 7.962, 19.416], [6.711, 4.228, 18.078], [2.202, 4.601, 14.473], [1.476, 0.106, 17.644], [10.171, 5.486, 12.885], [3.899, -0.278, 15.268], [3.918, 2.396, 17.073], [3.705, 1.627, 15.435], [9.971, 0.933, 16.467], [9.515, 1.762, 13.93], [3.49, 5.178, 15.918], [2.278, 7.259, 15.537], [2.003, 2.034, 14.999], [4.737, -0.022, 17.767], [0.976, 6.755, 12.381], [8.178, 10.143, 17.807], [8.141, 8.418, 14.448], [9.398, 8.63, 15.674]]}, "run_times": ["melt and quench of 2 cells with the learned potential PET-MAD, 64 runs (166 atoms): 3,304 to 5,383 s each on 4 vCPUs (AMD EPYC, Intel Xeon).", "r²SCAN relaxation, 123 runs (166 atoms): 114 to 1,283 s each on 16 vCPUs (AMD EPYC, Intel Xeon).", "HSE06 single point, 4 runs (166 atoms): 434 to 530 s each on 16 vCPUs (AMD EPYC)."]}